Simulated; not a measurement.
{"material": "SrTiO₃/LaAl₀.₅Sc₀.₅O₃ on LaAl₀.₅Sc₀.₅O₃(001)", "family": "junctions of perovskite oxides", "design": {"substrate": "LaAl0.5Sc0.5O3", "face": "001", "first": "SrTiO3", "second": "LaAl0.5Sc0.5O3"}, "junction": "SrTiO₃/LaAl₀.₅Sc₀.₅O₃ on LaAl₀.₅Sc₀.₅O₃(001)", "structure": "perovskite", "substrate": "LaAl₀.₅Sc₀.₅O₃", "face": "(001)", "method": {"program": "dft", "version": "0.2.0 for most permittivities and relaxations of superlattices", "settings": "PAW at 520 eV. Each layer is relaxed in r²SCAN as a strained bulk crystal. Its band edges are those of a dielectric-dependent hybrid, which is PBE0 with its share of exact exchange set once to the inverse of the layer's electronic permittivity in r²SCAN. r²SCAN adds the shifts from a finer k-mesh and from spin–orbit coupling. The potentials at the atoms of an r²SCAN superlattice line up the two layers, whose middles are held while the interfaces relax, and the barriers are the mean of its two interfaces'."}, "check_against_measurements": {"summary": "The barrier for holes was compared with five measured junctions (Schafranek et al., 2011; Treske et al., 2015; Baniecki et al., 2017; Kim et al., 2019; Hoffmann et al., 2026), which are too few for a verdict. Two of the five are photoemission values that their authors think 0.3 and 0.4 eV too small, and two more junctions were left out since laboratories disagree. Its mean error was 0.58 eV in a value, more than the measured values' mean size of 0.34 eV, and 0.43 eV in a change between two junctions, which beats predicting no change (0.73 eV) only through one of the five. Two barriers calculated as 1.1 eV were measured as 0.16 and 0.30 eV, and one calculated as −0.54 eV as 0.15 eV. HSE06, which hadn't been chosen beforehand, did better on the same five, with 0.37 eV in a value and 0.16 eV in a change. The barrier for electrons did worse than predicting no change, with a mean error of 1.2 eV on six junctions, whose values were derived from valence offsets and gaps, or from tunnelling fits that their authors call underestimates (Kim et al., 2017 and 2019; Cho et al., 2021). Alloys and the gaps are unchecked.", "properties": {"barrier for holes": {"bar": "missed, with too few cases, an error in a change of 0.43 eV, against a bar of 0.35 and 0.73 for predicting no change, and an error in a value of 0.58 eV, against a bar of 0.17", "least_change_taken_as_resolved": "0.75 eV"}}, "failed": {"barrier for electrons": "an error in a change of 0.83 eV, against a bar of 0.13 and 0.27 for predicting no change"}}, "warnings": "An alloy is one small ordered cell, the interfaces are undoped, and the atoms don't vibrate. Whether a layer could be grown, or would relax its strain, separate or take another structure, is untested. Each bulk layer keeps a centre of inversion, so a ferroelectric is calculated unpolarised. The superlattice's free planes can polarise. In five junctions with a titanate, barring their moves in the plane changed the r²SCAN line-up by up to 0.05 eV. Relaxed in the DFT code's r²SCAN, eleven alloys' lattice constants lay from 0.1% below to 0.8% above the interpolated ones, so an alloy's strains can be out by that much. Two B cations in equal amounts are in rock-salt order, whose gap may be far from a random alloy's. The layers share an AO plane at one interface and a BO₂ plane at the other, and the barriers are the mean of the two. Those planes leave no charge even where the cations' valences differ, so any electron gas is left out.", "definitions": "The barrier for electrons is the second layer's conduction edge less the first's, and that for holes is the first's valence edge less the second's. Of the four methods, the last is the result, and the only one that the check against measurements speaks of. The substrate only sets the lattice in the plane. Strain is positive under tension, against a lattice that in an alloy is interpolated linearly between calculated ones.", "barriers_from_the_first_layer_into_the_second_eV": {"r²SCAN": {"electrons": 2.465, "holes": 0.076}, "HSE06": {"electrons": 2.423, "holes": 0.121}, "dielectric-dependent hybrid": {"electrons": 2.585, "holes": 0.361}, "that hybrid with spin–orbit coupling": {"electrons": 2.599, "holes": 0.36}}, "calculated_alignment": "straddling (type I)", "layers": [{"material": "SrTiO₃", "is_an_ordered_model_of_an_alloy": false, "strains_along_the_cell_vectors_in_the_plane_percent": [0.43, 0.43], "principal_strains_in_the_plane_percent": [0.43, 0.43], "strain_along_the_growth_percent": -0.34, "mean_bonds_A": {"Ti–O": 1.959}, "mean_B_O_B_angles_degrees": {"in the plane": 174.6, "across the plane": 172.4}, "electronic_permittivity_r2scan": 5.65, "share_of_exact_exchange": 0.177, "orbitals_of_the_edges_r2scan": {"valence": {"O 2p": 0.995, "Ti 3d": 0.005}, "conduction": {"O 2p": 0.006, "Ti 3d": 0.994}}, "gap_eV": {"r²SCAN": 2.298, "HSE06": 3.374, "dielectric-dependent hybrid": 3.449, "that hybrid with spin–orbit coupling": 3.439}, "structure_before_relaxing_A": {"symbols": ["O", "O", "O", "O", "O", "O", "O", "O", "O", "O", "O", "O", "Ti", "Ti", "Ti", "Ti", "Sr", "Sr", "Sr", "Sr"], "cell": [[5.548, 0.0, 0.0], [0.0, 5.548, 0.0], [0.0, 0.0, 7.791706]], "positions": [[1.2483, 1.5257, -0.194796], [4.0223, 1.2483, 0.194796], [1.5257, 4.2997, -0.194796], [4.2997, 4.0223, 0.194796], [0.277396, 0.0, 1.947927], [2.496604, 2.774, 1.947927], [1.2483, 1.5257, 4.090649], [4.0223, 1.2483, 3.701058], [1.5257, 4.2997, 4.090649], [4.2997, 4.0223, 3.701058], [-0.277396, 0.0, 5.84378], [3.051396, 2.774, 5.84378], [0.0, 0.0, 0.0], [2.774, 2.774, 0.0], [0.0, 0.0, 3.895853], [2.774, 2.774, 3.895853], [2.774, 0.0, 1.947927], [0.0, 2.774, 1.947927], [2.774, 0.0, 5.84378], [0.0, 2.774, 5.84378]]}, "structure_after_relaxing_A": {"symbols": ["O", "O", "O", "O", "O", "O", "O", "O", "O", "O", "O", "O", "Ti", "Ti", "Ti", "Ti", "Sr", "Sr", "Sr", "Sr"], "cell": [[5.548, 0.0, 0.0], [0.0, 5.548, 0.0], [0.0, 0.0, 7.78561]], "positions": [[1.385922, 1.388091, 7.693706], [4.159922, 1.385909, 0.091904], [1.388078, 4.162091, 7.693706], [4.162078, 4.159909, 0.091904], [0.130093, 0.000136, 1.946403], [2.643907, 2.774136, 1.946403], [1.385922, 1.388091, 3.984709], [4.159922, 1.385909, 3.800901], [1.388078, 4.162091, 3.984709], [4.162078, 4.159909, 3.800901], [5.417907, -0.000136, 5.839208], [2.904093, 2.773864, 5.839208], [0.0, 0.0, 0.0], [2.774, 2.774, 0.0], [-0.0, 0.0, 3.892805], [2.774, 2.774, 3.892805], [2.775155, -0.000369, 1.946403], [-0.001155, 2.773631, 1.946403], [2.772845, 0.000369, 5.839208], [0.001155, 2.774369, 5.839208]]}}, {"material": "LaAl₀.₅Sc₀.₅O₃", "is_an_ordered_model_of_an_alloy": true, "strains_along_the_cell_vectors_in_the_plane_percent": [0.0, 0.0], "principal_strains_in_the_plane_percent": [0.0, 0.0], "strain_along_the_growth_percent": 0.07, "mean_bonds_A": {"Al–O": 1.919, "Sc–O": 2.08}, "mean_B_O_B_angles_degrees": {"in the plane": 158.4, "across the plane": 156.2}, "electronic_permittivity_r2scan": 4.55, "share_of_exact_exchange": 0.22, "orbitals_of_the_edges_r2scan": {"valence": {"O 2p": 0.953, "La 5p": 0.021, "La 5d": 0.021}, "conduction": {"O 2p": 0.031, "Sc 3d": 0.364, "La 5d": 0.08, "La 4f": 0.521}}, "gap_eV": {"r²SCAN": 4.839, "HSE06": 5.918, "dielectric-dependent hybrid": 6.395, "that hybrid with spin–orbit coupling": 6.399}, "structure_before_relaxing_A": {"symbols": ["O", "O", "O", "O", "O", "O", "O", "O", "O", "O", "O", "O", "Al", "Sc", "Sc", "Al", "La", "La", "La", "La"], "cell": [[5.548, 0.0, 0.0], [0.0, 5.548, 0.0], [0.0, 0.0, 7.846]], "positions": [[1.2483, 1.5257, -0.196151], [4.0223, 1.2483, 0.196151], [1.5257, 4.2997, -0.196151], [4.2997, 4.0223, 0.196151], [0.277398, 0.0, 1.9615], [2.496602, 2.774, 1.9615], [1.2483, 1.5257, 4.119151], [4.0223, 1.2483, 3.726849], [1.5257, 4.2997, 4.119151], [4.2997, 4.0223, 3.726849], [-0.277398, 0.0, 5.8845], [3.051398, 2.774, 5.8845], [0.0, 0.0, 0.0], [2.774, 2.774, 0.0], [0.0, 0.0, 3.923], [2.774, 2.774, 3.923], [2.774, 0.0, 1.9615], [0.0, 2.774, 1.9615], [2.774, 0.0, 5.8845], [0.0, 2.774, 5.8845]]}, "structure_after_relaxing_A": {"symbols": ["O", "O", "O", "O", "O", "O", "O", "O", "O", "O", "O", "O", "Al", "Sc", "Sc", "Al", "La", "La", "La", "La"], "cell": [[5.548, 0.0, 0.0], [0.0, 5.548, 0.0], [0.038639, 0.0, 7.851215]], "positions": [[1.213009, 1.486229, 7.542552], [4.079433, 1.183917, 0.306341], [1.507206, 4.364083, 7.544874], [4.373629, 4.061771, 0.308663], [0.416712, 0.065029, 1.880535], [2.376608, 2.839029, 2.045072], [1.324752, 1.590083, 4.231948], [3.96769, 1.287771, 3.616944], [1.618948, 4.260229, 4.234271], [4.261886, 3.957917, 3.619267], [5.169927, -0.065029, 5.97068], [3.210031, 2.708971, 5.806143], [0.0, -0.0, 0.0], [2.774, 2.774, -0.0], [0.019319, -0.0, 3.925608], [2.793319, 2.774, 3.925608], [2.818776, -0.12662, 1.969348], [-0.025457, 2.64738, 1.95626], [2.767863, 0.12662, 5.881867], [0.064095, 2.90062, 5.894955]]}}], "superlattice": {"thicknesses_A": {"LaAl₀.₅Sc₀.₅O₃": 21.6, "SrTiO₃": 25.3}, "atoms_held": [1, 3, 6, 8, 11, 14, 17, 20, 23, 26, 29, 31, 34, 36, 39, 42, 45, 48, 51, 53, 56, 59, 63, 66, 70, 73, 76, 79, 82, 85, 89, 92, 95, 98, 102, 105, 108, 111, 115, 118], "structure_before_relaxing_A": {"symbols": ["O", "O", "O", "O", "O", "O", "O", "O", "O", "O", "O", "O", "O", "O", "O", "O", "O", "O", "O", "O", "O", "O", "O", "O", "O", "O", "O", "O", "O", "O", "O", "O", "O", "Al", "Al", "Al", "Sc", "Sc", "Sc", "Sc", "Sc", "Al", "Al", "Al", "La", "La", "La", "La", "La", "La", "La", "La", "La", "La", "La", "O", "O", "O", "O", "O", "O", "O", "O", "O", "O", "O", "O", "O", "O", "O", "O", "O", "O", "O", "O", "O", "O", "O", "O", "O", "O", "O", "O", "O", "O", "O", "O", "O", "O", "O", "O", "O", "O", "O", "Ti", "Ti", "Ti", "Ti", "Ti", "Ti", "Ti", "Ti", "Ti", "Ti", "Ti", "Ti", "Ti", "Sr", "Sr", "Sr", "Sr", "Sr", "Sr", "Sr", "Sr", "Sr", "Sr", "Sr", "Sr", "Sr"], "cell": [[5.548, 0.0, 0.0], [0.0, 5.548, 0.0], [0.106257, 0.0, 46.894074]], "positions": [[1.280628, 1.486229, 46.585411], [1.213009, 1.486229, 7.542552], [1.251648, 1.486229, 15.393767], [4.118072, 1.183917, 8.157556], [4.156711, 1.183917, 16.008771], [1.574824, 4.364083, 46.587733], [1.507206, 4.364083, 7.544874], [1.545845, 4.364083, 15.396089], [4.412268, 4.061771, 8.159878], [4.450907, 4.061771, 16.011093], [0.416712, 0.065029, 1.880535], [0.455351, 0.065029, 9.73175], [0.49399, 0.065029, 17.582965], [2.376608, 2.839029, 2.045072], [2.415247, 2.839029, 9.896287], [2.453886, 2.839029, 17.747502], [1.324752, 1.590083, 4.231948], [1.363391, 1.590083, 12.083163], [1.40203, 1.590083, 19.934378], [3.96769, 1.287771, 3.616944], [4.006329, 1.287771, 11.468159], [4.044968, 1.287771, 19.319374], [1.618948, 4.260229, 4.234271], [1.657587, 4.260229, 12.085486], [1.696226, 4.260229, 19.936701], [4.261886, 3.957917, 3.619267], [4.300525, 3.957917, 11.470482], [4.339164, 3.957917, 19.321697], [5.169927, 5.482971, 5.97068], [5.208566, 5.482971, 13.821895], [3.210031, 2.708971, 5.806143], [3.24867, 2.708971, 13.657358], [3.287309, 2.708971, 21.508573], [0.0, 0.0, -0.0], [0.038639, 0.0, 7.851215], [0.077278, 0.0, 15.70243], [2.812639, 2.774, 7.851215], [2.851278, 2.774, 15.70243], [0.019319, 0.0, 3.925608], [0.057958, 0.0, 11.776823], [0.096597, 0.0, 19.628038], [2.793319, 2.774, 3.925608], [2.831958, 2.774, 11.776823], [2.870597, 2.774, 19.628038], [2.818776, 5.42138, 1.969348], [2.857415, 5.42138, 9.820563], [2.896054, 5.42138, 17.671778], [5.522543, 2.64738, 1.95626], [5.561182, 2.64738, 9.807475], [0.051821, 2.64738, 17.65869], [2.767863, 0.12662, 5.881867], [2.806502, 0.12662, 13.733082], [0.064095, 2.90062, 5.894955], [0.102734, 2.90062, 13.74617], [0.141373, 2.90062, 21.597385], [1.492179, 1.388091, 23.44534], [1.492179, 1.388091, 31.23095], [1.492179, 1.388091, 39.01656], [4.266179, 1.385909, 23.629148], [4.266179, 1.385909, 31.414758], [4.266179, 1.385909, 39.200368], [4.159922, 1.385909, 0.091904], [1.494335, 4.162091, 23.44534], [1.494335, 4.162091, 31.23095], [1.494335, 4.162091, 39.01656], [4.268335, 4.159909, 23.629148], [4.268335, 4.159909, 31.414758], [4.268335, 4.159909, 39.200368], [4.162078, 4.159909, 0.091904], [0.23635, 0.000136, 25.483647], [0.23635, 0.000136, 33.269257], [0.23635, 0.000136, 41.054867], [2.750164, 2.774136, 25.483647], [2.750164, 2.774136, 33.269257], [2.750164, 2.774136, 41.054867], [1.492179, 1.388091, 27.521953], [1.492179, 1.388091, 35.307563], [1.492179, 1.388091, 43.093173], [4.266179, 1.385909, 27.338145], [4.266179, 1.385909, 35.123755], [4.266179, 1.385909, 42.909365], [1.494335, 4.162091, 27.521953], [1.494335, 4.162091, 35.307563], [1.494335, 4.162091, 43.093173], [4.268335, 4.159909, 27.338145], [4.268335, 4.159909, 35.123755], [4.268335, 4.159909, 42.909365], [5.524164, 5.547864, 21.590842], [5.524164, 5.547864, 29.376452], [5.524164, 5.547864, 37.162062], [5.524164, 5.547864, 44.947672], [3.01035, 2.773864, 29.376452], [3.01035, 2.773864, 37.162062], [3.01035, 2.773864, 44.947672], [0.106257, 0.0, 23.537244], [0.106257, 0.0, 31.322854], [0.106257, 0.0, 39.108464], [2.880257, 2.774, 23.537244], [2.880257, 2.774, 31.322854], [2.880257, 2.774, 39.108464], [2.774, 2.774, -0.0], [0.106257, 0.0, 27.430049], [0.106257, 0.0, 35.215659], [0.106257, 0.0, 43.001269], [2.880257, 2.774, 27.430049], [2.880257, 2.774, 35.215659], [2.880257, 2.774, 43.001269], [2.881412, 5.547631, 25.483647], [2.881412, 5.547631, 33.269257], [2.881412, 5.547631, 41.054867], [0.105102, 2.773631, 25.483647], [0.105102, 2.773631, 33.269257], [0.105102, 2.773631, 41.054867], [2.879102, 0.000369, 21.590842], [2.879102, 0.000369, 29.376452], [2.879102, 0.000369, 37.162062], [2.879102, 0.000369, 44.947672], [0.107412, 2.774369, 29.376452], [0.107412, 2.774369, 37.162062], [0.107412, 2.774369, 44.947672]]}, "structure_after_relaxing_A": {"symbols": ["O", "O", "O", "O", "O", "O", "O", "O", "O", "O", "O", "O", "O", "O", "O", "O", "O", "O", "O", "O", "O", "O", "O", "O", "O", "O", "O", "O", "O", "O", "O", "O", "O", "Al", "Al", "Al", "Sc", "Sc", "Sc", "Sc", "Sc", "Al", "Al", "Al", "La", "La", "La", "La", "La", "La", "La", "La", "La", "La", "La", "O", "O", "O", "O", "O", "O", "O", "O", "O", "O", "O", "O", "O", "O", "O", "O", "O", "O", "O", "O", "O", "O", "O", "O", "O", "O", "O", "O", "O", "O", "O", "O", "O", "O", "O", "O", "O", "O", "O", "Ti", "Ti", "Ti", "Ti", "Ti", "Ti", "Ti", "Ti", "Ti", "Ti", "Ti", "Ti", "Ti", "Sr", "Sr", "Sr", "Sr", "Sr", "Sr", "Sr", "Sr", "Sr", "Sr", "Sr", "Sr", "Sr"], "cell": [[5.548, 0.0, 0.0], [0.0, 5.548, 0.0], [0.106257, 0.0, 46.894074]], "positions": [[1.524805, 1.340908, 46.785607], [1.213009, 1.486229, 7.542552], [1.240466, 1.49701, 15.39039], [4.118072, 1.183917, 8.157556], [4.143649, 1.174998, 16.007184], [1.475668, 4.125943, 46.782732], [1.507206, 4.364083, 7.544874], [1.551177, 4.374691, 15.402553], [4.412268, 4.061771, 8.159878], [4.455176, 4.059642, 16.015962], [0.320791, 0.011405, 1.865146], [0.455351, 0.065029, 9.73175], [0.48067, 0.076144, 17.576503], [2.466773, 2.808169, 1.977706], [2.415247, 2.839029, 9.896287], [2.470209, 2.818659, 17.735362], [1.28485, 1.638763, 4.163071], [1.363391, 1.590083, 12.083163], [1.371587, 1.603537, 19.904769], [3.919256, 1.248453, 3.622413], [4.006329, 1.287771, 11.468159], [4.049752, 1.316549, 19.364517], [1.660374, 4.297898, 4.15853], [1.657587, 4.260229, 12.085486], [1.634372, 4.20925, 19.868559], [4.305324, 3.913338, 3.622427], [4.300525, 3.957917, 11.470482], [4.313323, 3.960175, 19.368383], [5.179304, 5.480219, 5.957517], [5.208566, 5.482971, 13.821895], [3.191018, 2.707772, 5.792821], [3.24867, 2.708971, 13.657358], [3.196149, 2.757876, 21.591625], [0.021178, -0.029227, -4e-06], [0.038639, 0.0, 7.851215], [0.072733, 0.004695, 15.69988], [2.812639, 2.774, 7.851215], [2.852484, 2.77537, 15.702546], [0.001796, 0.012819, 3.901483], [0.057958, 0.0, 11.776823], [0.105573, -0.001317, 19.605564], [2.808612, 2.778329, 3.90298], [2.831958, 2.774, 11.776823], [2.837917, 2.771216, 19.618196], [2.787046, 5.47175, 1.907385], [2.857415, 5.42138, 9.820563], [2.894263, 5.430832, 17.688298], [5.535028, 2.720197, 1.901974], [5.561182, 2.64738, 9.807475], [0.055873, 2.659491, 17.671108], [2.764428, 0.134013, 5.863122], [2.806502, 0.12662, 13.733082], [0.062871, 2.911119, 5.878959], [0.102734, 2.90062, 13.74617], [0.131884, 2.890552, 21.531754], [1.399983, 1.4549, 23.3254], [1.492179, 1.388091, 31.23095], [1.487738, 1.392251, 39.025273], [4.206581, 1.317858, 23.701604], [4.266179, 1.385909, 31.414758], [4.255797, 1.374027, 39.21802], [4.196956, 1.370578, 0.242734], [1.534294, 4.178573, 23.347987], [1.494335, 4.162091, 31.23095], [1.504631, 4.161232, 39.025665], [4.323522, 4.072266, 23.720432], [4.268335, 4.159909, 31.414758], [4.27465, 4.14301, 39.217703], [4.177354, 4.165777, 0.244482], [0.308494, 0.000613, 25.483578], [0.23635, 0.000136, 33.269257], [0.250506, -0.003493, 41.076016], [2.684225, 2.759953, 25.480639], [2.750164, 2.774136, 33.269257], [2.739748, 2.769947, 41.083448], [1.512086, 1.372276, 27.551746], [1.492179, 1.388091, 35.307563], [1.509731, 1.38055, 43.149895], [4.286216, 1.404449, 27.314256], [4.266179, 1.385909, 35.123755], [4.277472, 1.393217, 42.92463], [1.479206, 4.148251, 27.545196], [1.494335, 4.162091, 35.307563], [1.490238, 4.149183, 43.150672], [4.255191, 4.181414, 27.308348], [4.268335, 4.159909, 35.123755], [4.264823, 4.167874, 42.926273], [5.36657, 5.463453, 21.665063], [5.51012, 5.547427, 29.374735], [5.524164, 5.547864, 37.162062], [5.482521, 5.539768, 45.008799], [3.026394, 2.777681, 29.374627], [3.01035, 2.773864, 37.162062], [3.07928, 2.767371, 44.989713], [0.083306, 0.082121, 23.541524], [0.106257, 0.0, 31.322854], [0.110911, -0.00203, 39.14565], [2.911308, 2.849252, 23.500676], [2.880257, 2.774, 31.322854], [2.881354, 2.771804, 39.106744], [2.727115, 2.740997, -0.01166], [0.110135, -0.009379, 27.434113], [0.106257, 0.0, 35.215659], [0.092507, -0.043531, 43.09286], [2.871666, 2.762496, 27.417758], [2.880257, 2.774, 35.215659], [2.877874, 2.730053, 43.005056], [2.884153, 5.55548, 25.513739], [2.881412, 5.547631, 33.269257], [2.881842, 5.531891, 41.074618], [0.110717, 2.78643, 25.511999], [0.105102, 2.773631, 33.269257], [0.104337, 2.759012, 41.074242], [2.848424, 0.099461, 21.547364], [2.880479, -0.0078, 29.384759], [2.879102, 0.000369, 37.162062], [2.878541, -0.035336, 44.966058], [0.104904, 2.76731, 29.383827], [0.107412, 2.774369, 37.162062], [0.105707, 2.743592, 44.968658]]}}, "run_times": ["r²SCAN relaxation of a strained layer in the DFT code, 4 runs (20 atoms): 22 to 48 s each on 16 vCPUs (AMD EPYC).", "r²SCAN bands and permittivity of a strained layer in the DFT code, 2 runs (20 atoms): 50 to 53 s each on 16 vCPUs (AMD EPYC).", "r²SCAN, HSE06, dielectric-dependent hybrid and spin–orbit levels of a strained layer in the DFT code, 2 runs (20 atoms): 154 to 181 s each on 16 vCPUs (AMD EPYC, Intel Xeon).", "r²SCAN relaxation of the superlattice (120 atoms): 236 s on 16 vCPUs (AMD EPYC)."]}